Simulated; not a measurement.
{"material": "amorphous SiO₂/largely crystalline HfO₂ with an oxide layer of 75% Ga and 25% Sm", "family": "dipole layers between amorphous silica and largely crystalline hafnia", "design": {"dopant": "Ga", "codopant": "Sm", "share": 25}, "added_cations_1e14_per_cm2": {"Ga": 5.44, "Sm": 1.81}, "method": "Learned potentials made this structure. NEP89 quenched the two films, and PET-MAD relaxed them, and then, with every mass set to 25 u, melted the middle of the stack at 5000 K, held it at 3200 K for 4.5 ps, cooled it to 1400 K in 9 ps and then to 100 K, and relaxed it. r²SCAN in our DFT code at 500 eV (PAW, Γ point, dipole correction) then relaxed it for up to 12 steps, towards 0.12 eV/Å. Atoms tagged 0 stayed where the potentials put them, and those tagged 2 moved as one body. The undoped stacks' and crystalline oxides' values were calculated beforehand in our DFT code, with the same PAW files. A threshold shift is the vacuum step of a blank, which is the same stack with a layer of HfO₂, less this stack's. The learned potential is poor for open 4f shells, so it melted Y in place of Sm, and only the DFT relaxation tells the two apart. There Sm is trivalent, with its 4f electrons held in the core, so their levels are left out of the gap.", "check_against_measurements": "This method missed its check: for six elements, differences between mean shifts were 0.32 V off, where 0.25 was allowed and predicting no change gives 0.44. That supports a large change's direction, and not its size. The other quantities are unchecked. No measured shift was compared for Ga. No measured shift was compared for Sm.", "limits": "There is no silicon channel, gate metal or fixed charge, and the layer was put at the interface by hand. The potentials have no explicit long-range electrostatics. PET-MAD's energies favour large dipoles more than r²SCAN's do, so it probably exaggerates differences between layers. The slab's free faces can set its gap. The melt's height is fixed by an assumed volume for each oxide, which the added thickness mostly repeats.", "note": "This is one small glass. Its step scatters from glass to glass by 0.6 to 1.2 V, depending on the layer, so only the mean of many is a prediction. A state's shares are as our DFT code divides it among the atoms, and another division would give other shares.", "caution": "Some of these results are doubtful; see the notes after them.", "zero_of_the_shifts": "The blank only adds HfO₂ to HfO₂, which should shift nothing, yet its vacuum step lies 0.26 ± 0.05 V from that of the stack with no layer, for an unknown cause. So the zero of these shifts is unsure by about that much, and those from the blank were mostly more negative than the measured ones. This layer's mean shift is negative from the blank and positive from the stack with no layer, so the calculation doesn't show which way it moves a threshold.", "threshold_shift_of_all_cells_V": {"mean": -0.118, "standard_error": 0.086, "cells": 127, "mean_from_the_stack_with_no_layer": 0.145}, "r2SCAN": {"vacuum_step_hafnia_less_silica_eV": -0.486, "slab_gap_eV": 4.258, "highest_filled_state_shares": {"O": 0.94, "Si": 0.0, "Hf": 0.03, "Ga": 0.03, "Sm": 0.0}, "lowest_empty_state_shares": {"O": 0.62, "Si": 0.11, "Hf": 0.09, "Ga": 0.13, "Sm": 0.05}, "threshold_shift_V": -0.79, "largest_force_left_eV_per_angstrom": 0.089, "dopants": {"Ga": {"effective_coordination_number": 4.17, "oxygen_bond_angstrom": 1.864, "share_of_its_oxygens_on_Si": 0.45, "share_of_its_oxygens_on_Hf": 0.5}, "Sm": {"effective_coordination_number": 4.21, "oxygen_bond_angstrom": 2.306, "share_of_its_oxygens_on_Si": 0.44, "share_of_its_oxygens_on_Hf": 0.44}}, "Si_O_Si_bridges": 40, "oxygens_on_one_Si": 16, "O_O_bonds": 0}, "structure_from_the_learned_potentials": {"cell_angstrom": [10.5, 10.5, 29.0], "elements": "O O O O O O Si O Si Si Si O O O O O Si Si Si O O O O O O Si Si Si O O O Si O O O O Si O O O O Si O O O O Si Si O O Si Si O O Si O O O O O Si Si Si Si O O O Si O O O Si O O Hf O O Hf Hf Hf O O O Hf O O O O Hf O O O Hf O O Hf O O O O Hf O Hf O O Hf O O O O O O Hf Hf Hf O Hf Hf O O O Hf Hf O Hf O O O Hf O Hf O O O O O O O O Hf Hf O O Hf Ga Sm O Ga O Ga O O O O Ga O Ga O O Ga Sm O O O", "tags": "01000110010010111010110110011101111010000110111101110000110000011010101022221112112112212212212122211122122221112211111112221112121121212122221111111111111111111111", "positions_angstrom": [[2.609, 7.785, 8.449], [6.254, 8.696, 11.847], [5.663, 5.964, 8.666], [4.306, 8.141, 6.5], [8.296, 1.01, 6.337], [8.778, 8.24, 12.084], [9.859, 3.306, 11.71], [8.242, 5.737, 7.66], [5.286, 4.387, 8.599], [10.451, 0.562, 18.539], [10.488, 8.053, 6.614], [6.395, 3.799, 7.59], [3.801, 3.545, 12.38], [2.153, 3.563, 5.88], [5.164, 3.82, 10.103], [1.661, 9.791, 9.386], [3.794, 4.166, 10.932], [8.825, 5.439, 6.174], [1.316, 8.19, 9.261], [3.838, 4.085, 7.937], [3.726, 1.145, 9.455], [3.576, 5.774, 11.011], [0.274, 1.742, 6.17], [8.561, 4.134, 12.176], [5.883, 0.481, 10.757], [6.728, 1.001, 6.667], [0.624, 3.317, 6.414], [5.898, 10.278, 12.243], [7.58, 7.041, 10.02], [0.71, 8.601, 12.743], [6.477, 1.127, 8.295], [5.276, 0.534, 9.29], [0.034, 4.138, 10.449], [10.004, 10.042, 10.783], [9.459, 6.015, 13.809], [6.797, 8.0, 7.684], [1.088, 3.436, 9.488], [1.538, 8.068, 6.096], [9.853, 0.628, 8.365], [2.889, 5.972, 6.425], [6.051, 10.086, 6.243], [2.455, 6.714, 11.721], [4.434, 10.355, 12.937], [4.785, 4.361, 5.52], [2.224, 0.406, 11.661], [2.546, 3.668, 10.023], [2.353, 0.57, 10.098], [10.018, 0.902, 9.944], [9.567, 6.902, 5.876], [1.073, 1.706, 9.753], [9.864, 9.423, 12.309], [7.4, 7.593, 11.558], [9.976, 4.324, 5.845], [4.895, 9.647, 8.565], [7.15, 6.618, 8.478], [6.222, 2.207, 5.683], [1.723, 5.907, 12.961], [1.377, 7.292, 10.603], [7.487, 4.775, 5.411], [0.604, 3.731, 7.969], [3.409, 4.463, 6.403], [5.507, 8.925, 7.246], [6.265, 3.812, 5.969], [8.17, 5.258, 13.285], [3.36, 7.869, 12.398], [0.049, 7.833, 8.266], [0.468, 3.008, 12.823], [2.859, 7.511, 6.865], [7.062, 6.331, 12.596], [9.984, 9.557, 6.265], [9.26, 2.005, 10.824], [9.77, 0.587, 6.758], [8.747, 3.615, 21.575], [1.754, 8.866, 21.582], [6.998, 10.28, 22.06], [3.498, 1.22, 23.589], [2.054, 4.514, 17.656], [3.493, 5.796, 17.364], [1.843, 3.604, 19.408], [5.249, 2.367, 23.163], [10.466, 4.346, 19.831], [6.338, 6.612, 15.998], [3.503, 8.911, 23.54], [3.102, 0.788, 18.35], [0.037, 10.213, 19.979], [1.751, 6.144, 21.772], [7.0, 6.47, 23.584], [8.172, 4.513, 17.527], [6.999, 5.029, 22.059], [1.75, 3.616, 21.578], [9.176, 10.133, 17.924], [5.252, 3.613, 21.576], [3.499, 10.279, 22.063], [6.984, 7.452, 19.821], [8.749, 8.864, 21.578], [6.823, 6.135, 18.155], [0.001, 6.47, 23.586], [5.248, 0.892, 21.774], [7.0, 1.221, 23.585], [7.996, 7.757, 17.606], [2.137, 8.602, 16.266], [1.252, 1.693, 18.541], [8.748, 2.367, 23.16], [3.501, 3.662, 23.534], [2.404, 7.444, 18.148], [1.752, 7.615, 23.164], [1.75, 0.894, 21.774], [10.499, 1.222, 23.587], [3.501, 6.468, 23.585], [5.214, 4.814, 17.916], [0.629, 7.713, 15.483], [3.693, 1.848, 14.852], [10.5, 10.281, 22.063], [3.5, 5.029, 22.058], [8.652, 8.634, 19.373], [6.922, 0.58, 13.16], [5.091, 3.357, 19.395], [6.454, 8.63, 16.426], [6.988, 4.796, 19.889], [2.428, 9.713, 14.563], [3.33, 7.049, 15.769], [5.25, 7.616, 23.16], [1.75, 2.367, 23.162], [10.499, 8.912, 23.538], [5.517, 8.911, 19.485], [3.534, 9.807, 19.757], [7.145, 10.03, 20.011], [8.75, 0.891, 21.772], [1.468, 8.522, 19.506], [5.248, 8.864, 21.575], [7.572, 1.018, 17.458], [5.168, 7.537, 18.044], [5.25, 6.141, 21.77], [5.208, 8.823, 14.9], [6.997, 8.913, 23.535], [3.449, 2.179, 19.917], [7.0, 3.664, 23.536], [6.837, 2.319, 18.998], [10.497, 3.663, 23.533], [10.499, 5.031, 22.06], [8.75, 7.616, 23.163], [8.75, 6.143, 21.772], [10.32, 7.554, 19.566], [8.599, 3.59, 19.363], [2.601, 9.499, 12.763], [4.972, 6.617, 14.38], [7.582, 10.153, 15.799], [4.652, 2.948, 15.997], [7.323, 4.536, 14.449], [8.248, 0.676, 14.409], [3.597, 10.206, 16.74], [6.389, 2.426, 16.246], [3.47, 4.816, 19.901], [8.76, 1.96, 15.728], [0.436, 7.027, 13.84], [9.324, 1.866, 18.558], [4.119, 10.496, 14.868], [9.61, 0.017, 13.425], [6.052, 10.101, 17.838], [7.819, 3.583, 15.897], [2.378, 3.426, 13.856], [4.165, 2.379, 17.684], [1.254, 9.878, 17.908], [3.936, 4.585, 15.432]]}, "structure_after_r2SCAN": {"cell_angstrom": [10.5, 10.5, 29.0], "elements": "O O O O O O Si O Si Si Si O O O O O Si Si Si O O O O O O Si Si Si O O O Si O O O O Si O O O O Si O O O O Si Si O O Si Si O O Si O O O O O Si Si Si Si O O O Si O O O Si O O Hf O O Hf Hf Hf O O O Hf O O O O Hf O O O Hf O O Hf O O O O Hf O Hf O O Hf O O O O O O Hf Hf Hf O Hf Hf O O O Hf Hf O Hf O O O Hf O Hf O O O O O O O O Hf Hf O O Hf Ga Sm O Ga O Ga O O O O Ga O Ga O O Ga Sm O O O", "tags": "01000110010010111010110110011101111010000110111101110000110000011010101022221112112112212212212122211122122221112211111112221112121121212122221111111111111111111111", "positions_angstrom": [[2.609, 7.785, 8.449], [6.174, 8.731, 11.742], [5.663, 5.964, 8.666], [4.306, 8.141, 6.5], [8.296, 1.01, 6.337], [8.692, 8.308, 12.084], [9.705, 3.357, 11.603], [8.242, 5.737, 7.66], [5.286, 4.387, 8.599], [10.3, 0.556, 18.391], [10.488, 8.053, 6.614], [6.395, 3.799, 7.59], [3.735, 3.575, 12.388], [2.153, 3.563, 5.88], [5.138, 3.824, 10.102], [1.628, 9.803, 9.35], [3.77, 4.174, 10.935], [8.825, 5.439, 6.174], [1.31, 8.199, 9.246], [3.838, 4.085, 7.937], [3.675, 1.158, 9.362], [3.565, 5.784, 11.004], [0.274, 1.742, 6.17], [8.394, 4.202, 11.986], [5.809, 0.544, 10.729], [6.728, 1.001, 6.667], [0.624, 3.317, 6.414], [5.837, 10.304, 12.193], [7.591, 7.062, 10.0], [0.655, 8.606, 12.649], [6.477, 1.127, 8.295], [5.239, 0.557, 9.258], [-0.02, 4.188, 10.403], [9.958, 10.094, 10.775], [9.393, 5.973, 13.676], [6.797, 8.0, 7.684], [1.058, 3.458, 9.495], [1.538, 8.068, 6.096], [9.853, 0.628, 8.365], [2.889, 5.972, 6.425], [6.051, 10.086, 6.243], [2.414, 6.716, 11.68], [4.375, 10.38, 12.879], [4.785, 4.361, 5.52], [2.19, 0.436, 11.607], [2.517, 3.691, 10.019], [2.316, 0.593, 10.046], [9.972, 0.938, 9.928], [9.567, 6.902, 5.876], [1.032, 1.735, 9.754], [9.815, 9.46, 12.29], [7.343, 7.642, 11.517], [9.976, 4.324, 5.845], [4.895, 9.647, 8.565], [7.15, 6.618, 8.478], [6.222, 2.207, 5.683], [1.668, 5.924, 12.912], [1.343, 7.269, 10.558], [7.487, 4.775, 5.411], [0.604, 3.731, 7.969], [3.409, 4.463, 6.403], [5.507, 8.925, 7.246], [6.265, 3.812, 5.969], [8.067, 5.266, 13.175], [3.311, 7.883, 12.337], [0.049, 7.833, 8.266], [0.247, 3.019, 12.754], [2.859, 7.511, 6.865], [6.98, 6.378, 12.532], [9.984, 9.557, 6.265], [9.146, 2.066, 10.691], [9.77, 0.587, 6.758], [8.582, 3.59, 21.425], [1.589, 8.84, 21.432], [6.833, 10.254, 21.91], [3.333, 1.194, 23.439], [1.91, 4.514, 17.503], [3.356, 5.808, 17.246], [1.675, 3.607, 19.251], [5.084, 2.341, 23.013], [10.306, 4.33, 19.688], [6.214, 6.574, 15.877], [3.338, 8.886, 23.39], [2.942, 0.788, 18.229], [-0.106, 10.218, 19.834], [1.586, 6.119, 21.622], [6.835, 6.445, 23.434], [8.04, 4.502, 17.402], [6.834, 5.004, 21.909], [1.585, 3.591, 21.428], [9.033, 10.121, 17.781], [5.088, 3.588, 21.426], [3.334, 10.253, 21.914], [6.823, 7.438, 19.668], [8.584, 8.838, 21.428], [6.68, 6.106, 18.001], [-0.164, 6.445, 23.437], [5.083, 0.867, 21.625], [6.835, 1.196, 23.435], [7.863, 7.732, 17.47], [1.981, 8.603, 16.158], [1.086, 1.704, 18.362], [8.584, 2.342, 23.01], [3.336, 3.636, 23.384], [2.263, 7.443, 18.034], [1.587, 7.59, 23.014], [1.585, 0.868, 21.624], [10.334, 1.196, 23.437], [3.336, 6.443, 23.435], [5.072, 4.789, 17.776], [0.445, 7.764, 15.367], [3.604, 1.816, 14.801], [10.335, 10.255, 21.913], [3.335, 5.004, 21.908], [8.492, 8.616, 19.229], [6.908, 0.577, 13.07], [4.934, 3.349, 19.26], [6.335, 8.602, 16.288], [6.826, 4.779, 19.746], [2.323, 9.723, 14.471], [3.142, 7.033, 15.641], [5.085, 7.591, 23.01], [1.585, 2.341, 23.012], [10.334, 8.886, 23.388], [5.35, 8.885, 19.333], [3.375, 9.8, 19.624], [6.985, 10.018, 19.852], [8.584, 0.865, 21.622], [1.311, 8.523, 19.372], [5.083, 8.839, 21.426], [7.411, 0.996, 17.374], [5.008, 7.507, 17.891], [5.085, 6.116, 21.62], [5.078, 8.805, 14.783], [6.832, 8.887, 23.385], [3.27, 2.175, 19.78], [6.835, 3.638, 23.386], [6.68, 2.308, 18.883], [10.332, 3.638, 23.384], [10.334, 5.006, 21.91], [8.585, 7.591, 23.013], [8.586, 6.118, 21.622], [10.169, 7.561, 19.426], [8.44, 3.575, 19.241], [2.551, 9.513, 12.689], [4.822, 6.543, 14.189], [7.448, 10.151, 15.686], [4.573, 2.954, 15.904], [7.241, 4.508, 14.325], [8.195, 0.673, 14.354], [3.465, 10.169, 16.653], [6.305, 2.413, 16.128], [3.31, 4.812, 19.746], [8.697, 1.964, 15.642], [0.337, 7.036, 13.742], [9.157, 1.84, 18.466], [4.022, 10.476, 14.814], [9.606, 0.051, 13.414], [5.907, 10.062, 17.694], [7.74, 3.565, 15.782], [2.196, 3.38, 13.861], [4.054, 2.349, 17.564], [1.099, 9.876, 17.769], [3.831, 4.575, 15.347]]}, "notes_on_the_results": {"known_limit": "Where our DFT code holds a lanthanide's 4f shell in the core, it uses pslibrary's PAW files with an added f projector. That projector was set by agreement with VASP, so a repeat in VASP isn't wholly independent. "}, "run_times": ["melt and quench of 2 cells with the learned potential PET-MAD, 64 runs (164 atoms): 2,119 to 5,181 s each on 4 vCPUs (AMD EPYC, Intel Xeon).", "r²SCAN relaxation in our DFT code, 128 runs (164 atoms): 123 to 855 s each on 16 vCPUs (AMD EPYC, Intel Xeon).", "HSE06 single point in our DFT code, 4 runs (164 atoms): 440 to 937 s each on 16 vCPUs (AMD EPYC, Intel Xeon)."]}